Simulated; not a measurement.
{"formula": "NH4B3O5", "space_group": "C2/c", "property": "relaxed structure and formation energy", "method": {"name": "r²SCAN", "program": "dft", "known_error": "On oxides and halides in our tests, it missed measured formation enthalpies by 0.07 eV per atom and volumes by 1% on average. Its competing phases and elements may have used any of our builds. Put on one zero, their energies agreed within 0.13 meV per atom in nine of ten, but about one magnetic run in fifty ended in another state."}, "notes": ["A learned potential took the relaxation's first steps, and DFT finished it. No distortion of lower symmetry was looked for, except any that an order of spins or orbitals brings, so the crystal may be unstable against one.", "The hull is built from a list of measured and predicted phases of these elements, in the same method. Most of those were relaxed by a learned potential and then loosely by DFT, which in a few left the potential's cell as it was.", "The formation energy leaves out zero-point energy, which matters with so much hydrogen, and in our tests those of compounds rich in N–H bonds lay 0.06 to 0.19 eV per atom below their measured enthalpies.", "A label such as H1 counts that element's sites, in the structure's order.", "Our list of phases has no other structure of this formula, so none was compared.", "The gap in r²SCAN is typically 20 to 30% too narrow, by our tests."], "structure": {"cell": {"a": 9.799, "b": 8.806, "c": 9.233, "beta": 103.15}, "sites": [["N", "8f", 0.0842, 0.153, 0.4495], ["H", "8f", 0.0057, 0.1847, 0.5017], ["H", "8f", 0.0607, 0.0632, 0.3785], ["H", "8f", 0.1082, 0.246, 0.3913], ["H", "8f", 0.1744, 0.123, 0.5261], ["B", "8f", 0.0727, 0.4603, 0.9326], ["B", "8f", 0.1777, 0.2463, 0.8192], ["B", "8f", 0.2028, 0.4976, 0.2317], ["O", "8f", 0.0818, 0.492, 0.0956], ["O", "8f", 0.0897, 0.3005, 0.9052], ["O", "8f", 0.1548, 0.4443, 0.3614], ["O", "8f", 0.1847, 0.0926, 0.8024], ["O", "8f", 0.25, 0.1552, 0.2483]], "relaxed_in": "r²SCAN", "before_relaxation": {"source": "a calculated one from the Materials Project", "space_group": "C2/c", "cell": {"a": 9.764, "b": 8.807, "c": 9.235, "beta": 103.51}, "sites": [["N", "8f", 0.0842, 0.1535, 0.4489], ["H", "8f", 0.0061, 0.1847, 0.5021], ["H", "8f", 0.0598, 0.0638, 0.3774], ["H", "8f", 0.1075, 0.2469, 0.3908], ["H", "8f", 0.176, 0.1231, 0.5251], ["B", "8f", 0.0731, 0.4599, 0.9331], ["B", "8f", 0.1769, 0.2453, 0.8188], ["B", "8f", 0.2041, 0.4982, 0.2327], ["O", "8f", 0.0821, 0.4913, 0.0963], ["O", "8f", 0.0893, 0.2999, 0.9053], ["O", "8f", 0.1563, 0.4449, 0.3628], ["O", "8f", 0.1826, 0.0916, 0.8007], ["O", "8f", 0.2498, 0.1563, 0.2477]]}}, "values": {"formation_energy_eV_per_atom": -1.757, "energy_above_hull_meV_per_atom": 0, "cohesive_energy_eV_per_atom": 5.37, "band_gap_eV": 6.45, "gap_is_direct": true, "least_direct_gap_eV": 6.45, "density_g_per_cm3": 2.23, "volume_Å3_per_atom": 7.46, "magnetic_order": "none", "dimensions_of_bonding": 3, "is_polar": false, "nearest_neighbours_Å": {"N–H": 1.02, "B–O": 1.36}, "neighbours": {"N": "4 H (1 at 1.02, 1 at 1.03 and 2 at 1.04 Å)", "H1": "1 N at 1.04 Å, facing 1 O at 1.74 Å (N–H···O 158°)", "H2": "1 N at 1.02 Å, facing 1 O at 2.06 Å (N–H···O 132°)", "H3 and H4": "1 N at 1.03 to 1.04 Å, facing 1 O at 1.84 to 1.85 Å (N–H···O 157 to 171°)", "B1 and B3": "4 O at 1.42 to 1.54 Å", "B2": "3 O (1 at 1.36, 1 at 1.37 and 1 at 1.38 Å)", "O1": "3 B (1 at 1.51, 1 at 1.52 and 1 at 1.54 Å)", "O2, O3, O4 and O5": "2 B at 1.36 to 1.46 Å (119 to 129° apart)"}, "lowest_mixture_of_other_formulas": [{"formula": "(NH4)2B4O5(OH)4·2H2O", "space_group": "P2_1", "share_of_atoms": 0.48, "formation_energy_eV_per_atom": -1.372}, {"formula": "NH4B11O16(OH)2", "space_group": "C2/c", "share_of_atoms": 0.449, "formation_energy_eV_per_atom": -2.143}, {"formula": "BN", "space_group": "P6_3/mmc", "share_of_atoms": 0.071, "formation_energy_eV_per_atom": -1.379, "structure_is_from": "the Materials Project"}], "energy_above_that_mixture_meV_per_atom": -39}, "notes_on_the_results": {"notes": ["Through its 4 O, B1 shares an edge with 1 B, and corners with 4 B (B–O–B 121 to 133°). Through its 3 O, B2 shares corners with 3 B (B–O–B 119 to 129°). Through its 4 O, B3 shares corners with 5 B (B–O–B 119 to 133°). That count leaves out N.", "The formation energy is relative to N₂ molecules, H₂ molecules, α-rhombohedral B and O₂ molecules.", "The relaxed crystal is itself among the listed phases, one from the Materials Project, and the Materials Project or the COD lists a sample in its space group.", "No moments survive from a start with parallel spins.", "The band gap is direct, at Γ."]}, "run_times": {"relaxation_and_ground_state": ["The learned potential PET-MAD, first guess at the structure, which DFT may not use (52 atoms): 17 s on 4 vCPUs (AMD EPYC).", "r²SCAN single point (52 atoms, 30 k-points, spin-polarised): 11 s on 16 vCPUs (AMD EPYC).", "r²SCAN relaxation, 2 runs (52 atoms): 15 s (30 k-points, 9 steps) and 16 s (128 k-points, 2 steps) on 16 vCPUs (AMD EPYC).", "r²SCAN single point with band energies, 2 runs (52 atoms, 30 k-points): 7 s (bands at 5 k-points) and 15 s (bands at 78 k-points) on 16 vCPUs (AMD EPYC).", "Together these used 18 vCPU-minutes."]}}